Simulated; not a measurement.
{"formula": "Ag2ZnIn2S5", "space_group": "Cm", "property": "infrared spectrum", "method": {"name": "r²SCAN, from the harmonic vibrations at Γ and the Born charges", "program": "dft", "known_error": "In our tests of r²SCAN on 200 measured infrared and Raman lines of 41 crystals, half of the frequencies were within 1.6% and nine in ten within 7%, soft ones worst, but no intensity was compared with a measurement."}, "notes": ["By symmetry, the optical modes are 18A′ + 9A″, seen in both Raman and infrared spectra.", "Only a few kinds of bond are examined in naming a mode's motion, so it may also stretch others.", "The lines are at their harmonic, transverse frequencies. Stability away from Γ wasn't calculated. Intensities are areas, averaged over directions and for a mole of the formula as it's written. A relative one has the largest as 100. Brackets give the direction of the field that is absorbed. Only the main shares of the kinetic energy are given.", "The remaining notes are on the crystal's structure and ground state.", "r²SCAN puts Cu's and Ag's filled d levels too high, so such a compound's gap is typically 0.6 to 1.1 eV too narrow, and can close."], "caution": "Some of these results are doubtful; see the notes after them.", "structure": {"cell": {"a": 20.972, "b": 3.984, "c": 5.849, "beta": 106.12}, "sites": [["Ag", "2a", 0, 0, 0], ["Ag", "2a", 0.2118, 0, 0.206], ["Zn", "2a", 0.4117, 0, 0.4127], ["In", "2a", 0.6032, 0, 0.6118], ["In", "2a", 0.8092, 0, 0.8003], ["S", "2a", 0.1066, 0, 0.8678], ["S", "2a", 0.3167, 0, 0.067], ["S", "2a", 0.5033, 0, 0.2746], ["S", "2a", 0.7061, 0, 0.4747], ["S", "2a", 0.903, 0, 0.6209]], "relaxed_in": "r²SCAN", "starting_structure": "a calculated one, made by putting other elements into a structure from the Materials Project or the Crystallography Open Database and relaxing it with the learned potential PET-OMat"}, "values": {"infrared_active_lines": 27, "strongest_line_cm-1": 276, "its_intensity_km_per_mol": 426, "total_intensity_km_per_mol": 2662, "highest_polar_longitudinal_frequency_cm-1": 354, "lines": [{"frequency_cm-1": 31, "symmetry": "A″ (∥ b)", "relative_intensity": 0, "raman_active": true, "kinetic_energy": "Ag 86%"}, {"frequency_cm-1": 37, "symmetry": "A″ (∥ b)", "relative_intensity": 0, "raman_active": true, "kinetic_energy": "Ag 42%, In 30%, S 16%"}, {"frequency_cm-1": 43, "symmetry": "A″ (∥ b)", "relative_intensity": 0, "raman_active": true, "kinetic_energy": "In 68%, S 16%"}, {"frequency_cm-1": 52, "symmetry": "A′ (⊥ b)", "relative_intensity": 0, "raman_active": true, "kinetic_energy": "Ag 55%, In 29%"}, {"frequency_cm-1": 57, "symmetry": "A′ (⊥ b)", "relative_intensity": 0, "raman_active": true, "kinetic_energy": "Ag 65%, In 23%"}, {"frequency_cm-1": 60, "symmetry": "A′ (⊥ b)", "relative_intensity": 0, "raman_active": true, "kinetic_energy": "Ag 68%"}, {"frequency_cm-1": 68, "symmetry": "A″ (∥ b)", "relative_intensity": 0, "raman_active": true, "kinetic_energy": "Zn 52%, In 31%, S 17%"}, {"frequency_cm-1": 73, "symmetry": "A′ (⊥ b)", "relative_intensity": 0, "raman_active": true, "kinetic_energy": "Ag 38%, In 32%, Zn 21%"}, {"frequency_cm-1": 111, "symmetry": "A′ (⊥ b)", "relative_intensity": 0, "raman_active": true, "kinetic_energy": "In 41%, Ag 41%"}, {"frequency_cm-1": 119, "symmetry": "A′ (⊥ b)", "relative_intensity": 2, "raman_active": true, "kinetic_energy": "In 62%, Ag 23%"}, {"frequency_cm-1": 130, "symmetry": "A′ (⊥ b)", "relative_intensity": 5, "raman_active": true, "kinetic_energy": "Zn 46%, In 25%, S 16%"}, {"frequency_cm-1": 152, "symmetry": "A′ (⊥ b)", "relative_intensity": 0, "raman_active": true, "kinetic_energy": "Zn 46%, In 25%"}, {"frequency_cm-1": 185, "symmetry": "A″ (∥ b)", "relative_intensity": 45, "raman_active": true, "kinetic_energy": "S 85%"}, {"frequency_cm-1": 195, "symmetry": "A″ (∥ b)", "relative_intensity": 28, "raman_active": true, "kinetic_energy": "S 85%"}, {"frequency_cm-1": 212, "symmetry": "A′ (⊥ b)", "relative_intensity": 87, "raman_active": true, "kinetic_energy": "S 82%"}, {"frequency_cm-1": 224, "symmetry": "A′ (⊥ b)", "relative_intensity": 38, "raman_active": true, "kinetic_energy": "S 89%"}, {"frequency_cm-1": 252, "symmetry": "A′ (⊥ b)", "relative_intensity": 20, "raman_active": true, "kinetic_energy": "S 87%"}, {"frequency_cm-1": 259, "symmetry": "A″ (∥ b)", "relative_intensity": 69, "raman_active": true, "kinetic_energy": "S 75%, Zn 20%", "motion": "stretches Zn–S"}, {"frequency_cm-1": 276, "symmetry": "A′ (⊥ b)", "relative_intensity": 100, "raman_active": true, "kinetic_energy": "S 77%, In 21%"}, {"frequency_cm-1": 286, "symmetry": "A″ (∥ b)", "relative_intensity": 13, "raman_active": true, "kinetic_energy": "S 86%"}, {"frequency_cm-1": 292, "symmetry": "A′ (⊥ b)", "relative_intensity": 15, "raman_active": true, "kinetic_energy": "S 90%"}, {"frequency_cm-1": 293, "symmetry": "A″ (∥ b)", "relative_intensity": 64, "raman_active": true, "kinetic_energy": "S 83%, In 17%"}, {"frequency_cm-1": 293, "symmetry": "A′ (⊥ b)", "relative_intensity": 13, "raman_active": true, "kinetic_energy": "S 92%"}, {"frequency_cm-1": 302, "symmetry": "A′ (⊥ b)", "relative_intensity": 30, "raman_active": true, "kinetic_energy": "S 78%, Zn 15%", "motion": "stretches Zn–S"}, {"frequency_cm-1": 324, "symmetry": "A′ (⊥ b)", "relative_intensity": 62, "raman_active": true, "kinetic_energy": "S 88%"}, {"frequency_cm-1": 333, "symmetry": "A′ (⊥ b)", "relative_intensity": 30, "raman_active": true, "kinetic_energy": "S 90%"}, {"frequency_cm-1": 350, "symmetry": "A′ (⊥ b)", "relative_intensity": 0, "raman_active": true, "kinetic_energy": "S 84%"}]}, "ground_state": {"method": "r²SCAN", "program": "dft", "energy_above_hull_meV_per_atom": 21, "magnetic_order": "none"}, "notes_on_the_results": {"notes": ["The second strongest line, at 212 cm⁻¹, is 87% as strong as the strongest, so a small error could make them change places.", "The Born charges, as means over directions and each element's atoms, are 1.09 for Ag, 2.14 for Zn, 2.88 for In and −2.01 for S. A line's dipole needn't follow from the mean Born charges, since their principal values run from −2.84 to −1.39 for S."]}, "run_times": {"this_property": ["r²SCAN DFPT Γ-point phonons, permittivity and Born charges with their ground state (10 atoms, 160 k-points, further k-points of its own for the field's response): 12 min on 4 vCPUs (Intel Xeon Platinum 8124M)."]}}